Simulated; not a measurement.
{"formula": "Ag2WO4", "space_group": "Pnnm", "property": "relaxed structure and ground state", "method": {"name": "r²SCAN", "program": "dft", "spin_orbit_shift_from": {"band gap": "r²SCAN+SOC", "formation energy": "r²SCAN+SOC"}, "in_general": "The crystal is relaxed with density functional theory in a plane-wave PAW code, using r²SCAN, a meta-GGA functional, with spin. DFT starts from a learned potential's guess (PET-MAD or PET-OMat) where that lies near the starting structure, and from the starting structure too where the guess goes far. A few collinear magnetic orders are tried wherever a moment survives, and the relaxation keeps the starting symmetry unless such an order lowers it. All this is at 0 K, for perfectly ordered crystals, without zero-point energy, spin–orbit coupling, a Hubbard U or long-range dispersion forces."}, "structure": {"cell": {"a": 6.169, "b": 10.136, "c": 12.125}, "sites": [["Ag", "2a", 0, 0, 0], ["Ag", "2c", 0, 0.5, 0], ["Ag", "4e", 0, 0, 0.2818], ["Ag", "8h", 0.0117, 0.2456, 0.1491], ["W", "4f", 0, 0.5, 0.3558], ["W", "4g", 0.4858, 0.7262, 0], ["O", "4g", 0.2961, 0.3896, 0], ["O", "4g", 0.3391, 0.916, 0], ["O", "8h", 0.1655, 0.6535, 0.3896], ["O", "8h", 0.1823, 0.1748, 0.3867], ["O", "8h", 0.1857, 0.4228, 0.2637]], "relaxed_in": "r²SCAN", "starting_structure": "a calculated one from the Materials Project", "before_relaxation": {"space_group": "Pnn2", "cell": {"a": 5.95, "b": 11.164, "c": 12.305}, "sites": [["Ag", "2a", 0, 0, 0], ["Ag", "2a", 0, 0, 0.3267], ["Ag", "2a", 0, 0, 0.6621], ["Ag", "2b", 0, 0.5, 0.3111], ["Ag", "4c", 0.0132, 0.2458, 0.1433], ["Ag", "4c", 0.0204, 0.2378, 0.4981], ["W", "2b", 0, 0.5, 0.6748], ["W", "2b", 0, 0.5, 0.964], ["W", "4c", 0.0359, 0.2494, 0.8216], ["O", "4c", 0.1276, 0.8109, 0.9366], ["O", "4c", 0.1354, 0.8114, 0.7086], ["O", "4c", 0.1497, 0.5872, 0.8205], ["O", "4c", 0.1858, 0.5795, 0.5821], ["O", "4c", 0.1921, 0.5751, 0.0567], ["O", "4c", 0.1985, 0.3666, 0.709], ["O", "4c", 0.2005, 0.3657, 0.9319], ["O", "4c", 0.2111, 0.6539, 0.3179]]}}, "values": {"volume_Å3_per_atom": 13.54, "density_g_per_cm3": 8.12, "formation_energy_eV_per_atom": -1.41, "cohesive_energy_eV_per_atom": 4.99, "band_gap_eV": 1.87, "least_direct_gap_eV": 1.89, "formation_energy_with_spin_orbit_eV_per_atom": -1.4, "band_gap_with_spin_orbit_eV": 1.81, "magnetic_order": "none"}, "notes_on_the_results": {"notes": ["Relaxed Ag₂WO₄: space group Pnnm, 56 atoms in the primitive cell, 13.54 Å³ per atom, 8.12 g/cm³", "The crystal began in space group Pnn2 with 56 atoms in the primitive cell, and ended within 0.03 Å of this higher symmetry.", "Neighbours: Ag1 and Ag2 have 6 O (2 at 2.14 to 2.26 and 4 at 2.91 to 2.98 Å, the nearest two 180° apart) and 4 Ag at 3.08 to 3.15 Å [more O from 3.49 Å]. Ag3 has 4 O (2 at 2.16 and 2 at 2.45 Å, the nearest two 150° apart) and 2 Ag at 2.96 Å [AgO₄, with angles of 89, 106, 118 and 150°]. Ag4 has 6 O (3 at 2.23 to 2.51 and 3 at 2.84 to 3.15 Å) and 3 Ag (1 at 2.96, 1 at 3.08 and 1 at 3.15 Å) [2 more O at 3.26 to 3.28 Å]. W1 has 6 O (2 at 1.78, 2 at 1.91 and 2 at 2.18 Å) [WO₆ octahedron, uneven bonds, angles 74 to 102°]. W2 has 6 O (3 at 1.79 to 1.80 and 3 at 2.12 to 2.13 Å) [WO₆ octahedron, uneven bonds, angles 73 to 104°]. O1 has 1 W at 1.79 Å and 3 Ag (1 at 2.14 and 2 at 2.91 Å). O2 has 3 W (1 at 2.13 and 2 at 2.18 Å) and 1 Ag at 2.26 Å. O3 has 2 W at 1.91 and 2.12 Å and 2 Ag at 2.25 and 2.91 Å. O4 has 1 W at 1.80 Å and 3 Ag (1 at 2.23, 1 at 2.45 and 1 at 2.98 Å). O5 has 1 W at 1.78 Å and 3 Ag (1 at 2.16, 1 at 2.51 and 1 at 2.84 Å). The shortest W–W distance is 3.28 Å and Ag–W 3.50 Å.", "DFT ends in this structure both from the starting structure and from a learned potential's guess.", "Formation energy: −1.410 eV per atom, from fcc Ag (space group Fm-3m), bcc W (space group Im-3m) and O₂ molecules.", "Magnetism: no moments survive from a start with parallel spins.", "Band gap (r²SCAN): 1.87 eV, indirect, from a point near k = (0, 0.26, 0) to the zone-boundary point k = (0, 0.5, 0). At their nearest, the two edges' k-points lie 0.15 Å⁻¹ apart. The least direct gap is 1.89 eV, at a point near k = (0, 0.39, 0). Here k is in the reciprocal axes of the conventional cell.", "Band gap in r²SCAN, with spin–orbit coupling: 1.81 eV, against 1.87 eV without it. With it the gap is direct, or nearly so.", "In r²SCAN the coupling raises the formation energy by 0.010 eV per atom, to −1.400."]}, "run_times": {"this_calculation": ["The learned potential PET-MAD, first guess at the structure, which DFT may not use (56 atoms): 23 s on 4 vCPUs (Intel Xeon).", "r²SCAN single point, 2 runs (56 atoms, 12 k-points, spin-polarised): 23 to 34 s each on 16 vCPUs (AMD EPYC).", "r²SCAN single point (56 atoms, 8 k-points): 43 s on 4 vCPUs (Intel Xeon).", "r²SCAN relaxation, 4 runs (56 atoms): from 31 s (8 k-points, 2 steps) to 92 s (12 k-points, 9 steps) on 16 vCPUs, summing to 3.7 min.", "r²SCAN single point with band energies, 4 runs (56 atoms, 12 k-points): from 16 s (bands at 17 k-points) to 57 s (bands at 40 k-points) on 16 vCPUs, summing to 2.2 min.", "r²SCAN+SOC single point with band energies (56 atoms, 8 k-points, bands at 14 k-points): 2.5 min on 16 vCPUs (Intel Xeon).", "Together these used 2.6 vCPU-hours."]}}